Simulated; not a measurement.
{"formula": "Sc2WB6", "space_group": "P6/mmm", "property": "Bader charges", "method": {"name": "r²SCAN, with Bader's analysis of the density", "program": "our DFT code", "known_error": "In our tests on over 100 crystals, our DFT code's and VASP's mean charges of an element differed by 0.01 e in the median, and by about 0.3 e at most, in perchlorates, where our DFT code's match a calculation with all the electrons."}, "notes": ["A Bader charge is not an oxidation state: in a salt it's usually smaller, and in an alloy it also counts how the atoms share the space.", "Our own script averages the atoms' charges, and gives any maximum of the density on a bond between two like atoms of a non-metal or metalloid to those atoms.", "Electrons between the atoms, as in an electride, count as an atom's unless the density has a maximum there.", "The values leave out spin–orbit coupling."], "caution": "The crystal's structure or ground state is in some doubt; see the notes after the results.", "values": {"mean_charges_e": {"Sc": 1.55, "W": 1.09, "B": -0.7}, "mean_basin_volumes_Å3": {"Sc": 8.8, "W": 13.4, "B": 8.8}}, "structure": {"cell": {"a": 5.339, "c": 3.382}, "sites": [["Sc", "2c", "1/3", "2/3", 0], ["W", "1a", 0, 0, 0], ["B", "6k", 0.3293, 0, 0.5]], "relaxed_in": "r²SCAN", "starting_structure": "a calculated one from the Alexandria database"}, "ground_state": {"method": "r²SCAN", "program": "our DFT code", "energy_above_hull_meV_per_atom": 39, "magnetic_order": "none"}, "notes_on_the_results": {"notes": ["The remaining notes are on the crystal's structure and ground state.", "The crystal lies 39 meV per atom above another structure of this formula, one from our own calculations in space group R-3m."]}, "run_times": {"this_property": ["Our DFT code, r²SCAN single point with Bader charges (9 atoms, 1,215 k-points): 14 s on 4 vCPUs (AMD EPYC)."]}}